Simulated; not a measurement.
{"formula": "ZnHf(SO4)3", "space_group": "R3c", "property": "band gap under pressure", "method": {"name": "r²SCAN, from cells of slightly less and more volume with the shape and atoms relaxed, at 0 K", "program": "dft", "known_error": "In our tests of r²SCAN on nine mostly stiff crystals without moments, the gap's dE/d ln V was on average 1.0 eV from the measured one and its dE/dP 7 meV per GPa, though a soft crystal's error per GPa can be many times that."}, "notes": ["The slopes leave out spin–orbit coupling, which can change them.", "The remaining notes are on the crystal's structure and ground state.", "The gap in r²SCAN is typically 20 to 30% too narrow, by our tests."], "caution": "Some of these results are doubtful; see the notes after them.", "structure": {"cell": {"a": 8.683, "c": 22.781}, "sites": [["Zn", "6a", 0, 0, 0.0016], ["Hf", "6a", 0, 0, 0.2086], ["S", "18b", 0.0095, 0.2933, 0.1023], ["O", "18b", 0.0334, 0.2084, 0.7596], ["O", "18b", 0.0443, 0.2155, 0.0513], ["O", "18b", 0.1573, 0.4615, 0.8216], ["O", "18b", 0.1545, 0.47, 0.1139]], "relaxed_in": "r²SCAN", "starting_structure": "a calculated one from the Materials Project"}, "values": {"gap_slope_with_pressure_meV_per_GPa": null, "gap_slope_with_log_volume_eV": null, "least_direct_gap_slope_with_log_volume_eV": null, "hydrostatic_bulk_modulus_GPa": null}, "ground_state": {"method": "r²SCAN", "program": "dft", "energy_above_hull_meV_per_atom": 0, "band_gap_eV": 5.38, "band_gap_with_spin_orbit_eV": 5.32, "magnetic_order": "none"}, "notes_on_the_results": {"notes": ["Under pressure the structure rearranges, with atoms moving by up to 0.16 Å, so the numbers that follow may be far off, and don't count as results. With 2% less and more volume (steps of 0.02 in ln V), and the shape and atoms relaxed, the pressure changes by +0.37 and −1.44 GPa, which is a bulk modulus of 45.3 GPa. Each 1% of volume changes a by −0.21% and c by 1.42%. The r²SCAN gap changes by +3 meV when squeezed and by −6 meV when stretched, so dE/d ln V is −0.23 eV and dE/dP is 5.1 meV per GPa. The least direct gap changes by −18 meV when squeezed and by +7 meV when stretched. Those make no single slope. The squeezed side alone gives a dE/d ln V of 0.91 eV and the stretched side 0.35, and neither counts as a result.", "Its elastic constants didn't settle whether the structure is mechanically stable, and these results are for it with its symmetry kept."]}, "run_times": {"this_property": ["r²SCAN relaxation in a fixed cell, 7 runs (34 atoms, 108 k-points): from 20 s (1 step) to 60 s (7 steps) on 16 vCPUs (AMD EPYC), summing to 5.3 min.", "r²SCAN single point with band energies, 3 runs (34 atoms, 25 k-points, bands at 24 k-points): 17 to 20 s each on 16 vCPUs (AMD EPYC), summing to 55 s.", "Together these used 99 vCPU-minutes."]}}